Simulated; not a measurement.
{"formula": "Ag(C6H6N4)(PF6)", "space_group": "P-1", "property": "band gap under pressure", "method": {"name": "r²SCAN+rVV10, from cells of slightly less and more volume with the shape and atoms relaxed, at 0 K", "program": "dft", "known_error": "In our tests of r²SCAN on nine mostly stiff crystals without moments, the gap's dE/d ln V was on average 1.0 eV from the measured one and its dE/dP 7 meV per GPa, though a soft crystal's error per GPa can be many times that."}, "notes": ["Its molecules, chains or layers are only weakly bound to one another, so the modulus, and any slope per GPa, is rough.", "The remaining notes are on the crystal's structure and ground state.", "r²SCAN+rVV10 puts Cu's and Ag's filled d levels too high, so such a compound's gap is typically 0.6 to 1.1 eV too narrow, and can close."], "values": {"gap_slope_with_pressure_meV_per_GPa": -93.6, "gap_slope_with_log_volume_eV": 1.77, "least_direct_gap_slope_with_log_volume_eV": 1.7, "hydrostatic_bulk_modulus_GPa": 18.9}, "structure": {"cell": {"a": 5.155, "b": 6.819, "c": 9.073, "alpha": 108.75, "beta": 105.8, "gamma": 111.23}, "sites": [["Ag", "1a", 0, 0, 0], ["C", "2i", 0.2451, 0.6408, 0.9475], ["C", "2i", 0.3592, 0.2087, 0.8004], ["C", "2i", 0.4747, 0.5992, 0.0337], ["P", "1h", 0.5, 0.5, 0.5], ["N", "2i", 0.2692, 0.8414, 0.053], ["N", "2i", 0.4901, 0.0703, 0.7943], ["H", "2i", 0.0658, 0.5367, 0.8156], ["H", "2i", 0.1647, 0.1649, 0.6884], ["H", "2i", 0.4228, 0.913, 0.6944], ["F", "2i", 0.1386, 0.3076, 0.4208], ["F", "2i", 0.4042, 0.6894, 0.4661], ["F", "2i", 0.4873, 0.3979, 0.3093]], "relaxed_in": "r²SCAN+rVV10", "starting_structure": "a measured one from the Crystallography Open Database"}, "ground_state": {"method": "r²SCAN+rVV10", "program": "dft", "energy_above_hull_meV_per_atom": 193, "band_gap_eV": 3.67, "magnetic_order": "none"}, "notes_on_the_results": {"notes": ["With 2% less and more volume (steps of 0.02 in ln V), and the shape and atoms relaxed, the pressure changes by +0.41 and −0.35 GPa, which is a bulk modulus of 18.9 GPa. Each 1% of volume changes a by 0.35%, b by 0.11% and c by 0.60%, and the angles too.", "The r²SCAN+rVV10 gap changes by −37 meV when squeezed and by +34 meV when stretched, so dE/d ln V is 1.77 eV and dE/dP is −93.6 meV per GPa.", "The least direct gap changes by −35 meV when squeezed and by +33 meV when stretched, so its dE/d ln V is 1.70 eV and its dE/dP is −89.7 meV per GPa.", "The remaining notes are on the crystal's structure and ground state.", "Its volume ends 7% smaller than in the measured structure from which it began. The calculation leaves out thermal and zero-point expansion.", "The crystal's relaxation began in space group P-1 with 48 atoms in the primitive cell, and ended within 0.03 Å of a smaller cell in that group."]}, "run_times": {"this_property": ["r²SCAN+rVV10 relaxation in a fixed cell, 11 runs (24 atoms, 160 k-points): from 27 s (1 step) to 1.9 min (7 steps) on 16 vCPUs (Intel Xeon), summing to 9.3 min.", "r²SCAN+rVV10 single point with band energies, 3 runs (24 atoms, 48 k-points): from 7 s to 13 s (both of those: bands at 96 k-points) on 16 vCPUs, summing to 29 s.", "Together these used 2.6 vCPU-hours."]}}